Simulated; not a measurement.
{"material": "AlN with Mg on 12.5% of the cation sites and Zr on 12.5% of the cation sites, with the dopants filling whole columns along c, stress-free", "series": ["AlN with 6 Mg on cation sites and 6 Zr on cation sites, in a cell of 48 formula units, stress-free: the dopants' arrangement changes", "AlN with n Mg on cation sites and n Zr on cation sites, in a cell of 48 formula units, with the dopants filling whole columns along c, stress-free: the number n changes"], "method": "Plane-wave PAW DFT in our DFT code, with static nuclei, in a neutral periodic cell of 48 formula units, Al36Mg6Zr6N48. Structures were searched with the learned potential PET-MAD, which also proposed the steps, and relaxed on r²SCAN+rVV10's forces at the k-point (¼, ¼, ¼). Values in r²SCAN, PBEsol and LDA are each relaxed again in that functional, on its own lattice, and HSE06's are single points on the r²SCAN+rVV10 structures. Energies, gaps and charges are taken on four k-points that include Γ, after a search for lower electronic states, which also tries spin in the main method, and in the others if the gap is narrow. A gap is between the last filled and the first empty level there, a defect's included. The smooth cutoff is centred at 570 eV, or 510 eV in HSE06. The cell's size and c/a are free, and it keeps its hexagonal or cubic shape. Coordinations are Hoppe's effective ones, with their weighted bond lengths. The layered structure is the wurtzite's own cell, relaxed with each column's mean buckling held at zero, so it needn't be a minimum. Rock salt and zinc blende have a quasi-random arrangement of their own. Two cells' levels are lined up by the mean electrostatic potential at their N atoms. There is no vibrational, surface or interface energy.", "known_errors": ["The checks against measurements give mean differences, for r²SCAN+rVV10 unless another method is named. Our marks were set beforehand. A value's is in brackets, and changes between compositions or stresses have to be within 50% of their size, with 80% going the right way.", "The lattice constant a, against AlScN and GaScN films: 0.8% off on 13 values (mark 1%); the changes are 31% off; 9 of 9 go the right way. This met our marks.", "The ratio c/a, against AlScN, AlBN, GaScN and ZnMgO films: 0.9% off on 20 values (mark 1.5%); the changes are 33% off; 12 of 12 go the right way. This met our marks.", "The HSE06 gap, against AlScN, AlBN, AlYN and ZnMgO films: 12% off on 13 values (mark 10%); the changes are 39% off; 7 of 8 go the right way. This missed our marks.", "The dopant's share past which rock salt is lower than wurtzite, against where it first appears in films: 33% off on 4 values (mark 25%). This missed our marks. It's 49% against 35 to 40% in AlScN, 37% against 58% in ZnMgO, and 19% against 30% in AlCrN.", "Other dopants weren't checked, nor the effects of vacancies or strain.", "VASP's r²SCAN+rVV10 differs by 1% on 7 energies (of 339 meV per formula unit on average).", "In undoped crystals, on 33 energies (of 350 meV per formula unit on average), the differences from the RPA are 3% for r²SCAN+rVV10, 5% for r²SCAN, 9% for PBEsol, 6% for LDA and 4% for HSE06.", "A doped cell's stress-free phases are searched twice, the second time harder. So a lower form may remain.", "Another quasi-random arrangement of the dopants changed 36 energies between phases by 5% on average, and 27 meV per formula unit at most."], "energy_over_the_wurtzite_phase_meV_per_formula_unit": {"layered hexagonal (held flat)": {"r²SCAN+rVV10": 154.0, "r²SCAN": 163.1, "PBEsol": 119.9, "LDA": 116.7, "HSE06": 149.5, "methods_agree_on_the_sign": "yes"}, "rock salt": {"r²SCAN+rVV10": 233.3, "r²SCAN": 275.8, "PBEsol": 147.0, "LDA": 132.5, "HSE06": 230.5, "methods_agree_on_the_sign": "yes"}, "zinc blende": {"r²SCAN+rVV10": 117.5, "r²SCAN": 116.8, "PBEsol": 109.5, "LDA": 113.3, "HSE06": 123.3, "methods_agree_on_the_sign": "yes"}}, "lowest_of_these": {"r²SCAN+rVV10": "wurtzite", "r²SCAN": "wurtzite", "PBEsol": "wurtzite", "LDA": "wurtzite", "HSE06": "wurtzite"}, "changes": {"from": "AlN with Mg on 12.5% of the cation sites and Zr on 12.5% of the cation sites, stress-free", "the wurtzite phase's own energy, in meV per formula unit": {"r²SCAN+rVV10": -61.4, "r²SCAN": -61.2, "PBEsol": -57.5, "LDA": -59.4, "HSE06": -62.4, "methods_agree_on_the_sign": "yes"}, "the layered hexagonal (held flat) phase's energy over the wurtzite phase's, in meV per formula unit": {"r²SCAN+rVV10": 37.1, "r²SCAN": 36.5, "PBEsol": 35.7, "LDA": 38.0, "HSE06": 36.1, "methods_agree_on_the_sign": "yes"}, "the rock salt phase's energy over the wurtzite phase's, in meV per formula unit": {"r²SCAN+rVV10": 61.4, "r²SCAN": 61.2, "PBEsol": 57.5, "LDA": 59.4, "HSE06": 62.3, "methods_agree_on_the_sign": "yes"}, "the zinc blende phase's energy over the wurtzite phase's, in meV per formula unit": {"r²SCAN+rVV10": 61.4, "r²SCAN": 61.2, "PBEsol": 57.5, "LDA": 59.4, "HSE06": 62.4, "methods_agree_on_the_sign": "yes"}, "the wurtzite phase's gap, in eV": {"r²SCAN+rVV10": 1.43, "r²SCAN": 1.44, "PBEsol": 1.27, "LDA": 1.31, "HSE06": 1.42, "methods_agree_on_the_sign": "yes"}, "the wurtzite phase's last filled and first empty levels, in eV": {"HSE06": [-0.72, 0.7]}}, "phases": {"wurtzite": {"search": "PET-MAD relaxed 51 starts, of which 51 kept this phase, and r²SCAN+rVV10 refined 2.", "r²SCAN+rVV10": {"a_A": 3.21, "c_A": 5.003, "c_over_a": 1.559, "mean_u": 0.3914, "least_and_most_buckling_of_a_column_A": [0.3, 0.63], "volume_per_cation_site_A3": 22.32, "by_element": {"Al": {"coordination": 4.0, "bond_A": 1.898, "bader_charge_e": 2.5}, "Zr": {"coordination": 4.1, "bond_A": 2.078, "bader_charge_e": 2.31}, "Mg": {"coordination": 3.9, "bond_A": 2.065, "bader_charge_e": 1.7}, "N": {"coordination": 3.8, "bond_A": 1.928, "bader_charge_e": -2.37}}}, "r²SCAN": {"a_A": 3.214, "c_A": 5.013}, "PBEsol": {"a_A": 3.218, "c_A": 5.002}, "LDA": {"a_A": 3.193, "c_A": 4.959}, "gap_eV": {"r²SCAN+rVV10": 3.65, "r²SCAN": 3.67, "PBEsol": 3.14, "LDA": 3.14, "HSE06": 4.43}}, "layered hexagonal (held flat)": {"r²SCAN+rVV10": {"a_A": 3.368, "c_A": 4.315, "c_over_a": 1.281, "mean_u": 0.5, "least_and_most_buckling_of_a_column_A": [0.0, 0.0], "volume_per_cation_site_A3": 21.19, "by_element": {"Al": {"coordination": 4.3, "bond_A": 1.95, "bader_charge_e": 2.52}, "Zr": {"coordination": 4.8, "bond_A": 2.093, "bader_charge_e": 2.32}, "Mg": {"coordination": 4.9, "bond_A": 2.089, "bader_charge_e": 1.71}, "N": {"coordination": 4.4, "bond_A": 1.981, "bader_charge_e": -2.39}}}, "r²SCAN": {"a_A": 3.371, "c_A": 4.324}, "PBEsol": {"a_A": 3.378, "c_A": 4.308}, "LDA": {"a_A": 3.353, "c_A": 4.266}, "gap_eV": {"r²SCAN+rVV10": 2.3, "r²SCAN": 2.32, "PBEsol": 1.9, "LDA": 1.88, "HSE06": 3.04}, "last_filled_and_first_empty_levels'_shifts_from_the_wurtzite_phase_eV": {"HSE06": [1.05, -0.34]}}, "rock salt": {"search": "PET-MAD relaxed 51 starts, of which 51 kept this phase, and r²SCAN+rVV10 refined 2.", "r²SCAN+rVV10": {"a_A": 4.167, "volume_per_cation_site_A3": 18.09, "by_element": {"Al": {"coordination": 5.8, "bond_A": 2.049, "bader_charge_e": 2.53}, "Zr": {"coordination": 5.9, "bond_A": 2.153, "bader_charge_e": 2.36}, "Mg": {"coordination": 5.8, "bond_A": 2.142, "bader_charge_e": 1.71}, "N": {"coordination": 5.8, "bond_A": 2.071, "bader_charge_e": -2.41}}}, "r²SCAN": {"a_A": 4.172}, "PBEsol": {"a_A": 4.172}, "LDA": {"a_A": 4.138}, "gap_eV": {"r²SCAN+rVV10": 2.07, "r²SCAN": 2.1, "PBEsol": 1.62, "LDA": 1.58, "HSE06": 2.78}, "last_filled_and_first_empty_levels'_shifts_from_the_wurtzite_phase_eV": {"HSE06": [0.72, -0.93]}}, "zinc blende": {"search": "PET-MAD relaxed 51 starts, of which 51 kept this phase, and r²SCAN+rVV10 refined 2.", "r²SCAN+rVV10": {"a_A": 4.483, "volume_per_cation_site_A3": 22.52, "by_element": {"Al": {"coordination": 4.0, "bond_A": 1.903, "bader_charge_e": 2.49}, "Zr": {"coordination": 4.0, "bond_A": 2.052, "bader_charge_e": 2.25}, "Mg": {"coordination": 4.0, "bond_A": 2.058, "bader_charge_e": 1.69}, "N": {"coordination": 3.9, "bond_A": 1.931, "bader_charge_e": -2.36}}}, "r²SCAN": {"a_A": 4.489}, "PBEsol": {"a_A": 4.49}, "LDA": {"a_A": 4.454}, "gap_eV": {"r²SCAN+rVV10": 2.51, "r²SCAN": 2.53, "PBEsol": 2.09, "LDA": 2.09, "HSE06": 3.22}, "last_filled_and_first_empty_levels'_shifts_from_the_wurtzite_phase_eV": {"HSE06": [0.37, -0.85]}}}, "r²SCAN+rVV10_structure_of_the_wurtzite_phase": {"cell_A": [[9.63, 0.0, 0.0], [0.0, 11.12, 0.0], [0.0, 0.0, 10.006]], "fractional_positions": {"Al": "0.9917 0.0008 0.0034; 0.1566 0.2500 0.0036; 0.9976 0.1646 0.2515; 0.1577 0.4129 0.2543; 0.9983 0.0003 0.4995; 0.1638 0.2512 0.4971; 0.0025 0.1606 0.7504; 0.1620 0.4122 0.7490; 0.9955 0.5018 0.0081; 0.1542 0.7542 0.0014; 0.9961 0.6696 0.2517; 0.1578 0.9220 0.2559; 0.0034 0.5024 0.4965; 0.1602 0.7562 0.5025; 0.0070 0.6727 0.7504; 0.1584 0.9179 0.7470; 0.5082 0.2428 0.9999; 0.3280 0.1641 0.2551; 0.5021 0.2421 0.5028; 0.3303 0.1703 0.7466; 0.5081 0.7560 0.0063; 0.5047 0.9236 0.2556; 0.5000 0.7587 0.4992; 0.5024 0.9244 0.7474; 0.6753 0.9986 0.0026; 0.8329 0.2450 0.0057; 0.6726 0.1568 0.2514; 0.6704 0.9977 0.4998; 0.8340 0.2428 0.4971; 0.6661 0.1556 0.7494; 0.6744 0.5001 0.0103; 0.8372 0.7525 0.0057; 0.8369 0.9173 0.2516; 0.6701 0.4982 0.4998; 0.8393 0.7539 0.4989; 0.8386 0.9213 0.7504", "Zr": "0.3309 0.0007 0.9848; 0.5020 0.4065 0.2462; 0.3316 0.4985 0.9641; 0.3286 0.6717 0.2422; 0.8410 0.4099 0.7389; 0.6659 0.6743 0.7376", "Mg": "0.3314 0.0015 0.5028; 0.5028 0.4005 0.7471; 0.3308 0.4987 0.5168; 0.3261 0.6787 0.7460; 0.8406 0.4133 0.2570; 0.6739 0.6745 0.2588", "N": "0.9985 0.0032 0.1920; 0.1629 0.2476 0.1928; 0.9997 0.1644 0.4417; 0.1558 0.4125 0.4415; 0.9996 0.0022 0.6909; 0.1616 0.2490 0.6907; 0.9979 0.1634 0.9418; 0.1420 0.4078 0.9398; 0.0106 0.5089 0.1932; 0.1508 0.7623 0.1900; 0.9992 0.6669 0.4418; 0.1532 0.9152 0.4413; 0.0139 0.5106 0.6884; 0.1539 0.7613 0.6892; 0.9978 0.6647 0.9414; 0.1469 0.9137 0.9399; 0.3290 0.9994 0.1974; 0.5019 0.2251 0.1882; 0.3316 0.1795 0.4406; 0.5120 0.4089 0.4536; 0.3285 0.0018 0.7236; 0.5023 0.2277 0.6899; 0.3304 0.1844 0.9404; 0.5185 0.4074 0.9635; 0.3196 0.4903 0.1863; 0.5021 0.7658 0.1917; 0.3316 0.6795 0.4495; 0.5119 0.9177 0.4410; 0.3260 0.4953 0.7352; 0.4956 0.7683 0.6874; 0.3324 0.6861 0.9657; 0.5170 0.9150 0.9395; 0.6713 0.9963 0.1915; 0.8327 0.2370 0.1921; 0.6691 0.1622 0.4414; 0.8369 0.4129 0.4704; 0.6713 0.9951 0.6915; 0.8335 0.2297 0.6897; 0.6702 0.1612 0.9407; 0.8342 0.4142 0.9517; 0.6681 0.5024 0.1954; 0.8457 0.7588 0.1912; 0.6687 0.6680 0.4709; 0.8347 0.9176 0.4424; 0.6667 0.4969 0.6904; 0.8492 0.7598 0.6908; 0.6689 0.6666 0.9514; 0.8342 0.9157 0.9413"}}, "run_times": ["one phase's search with PET-MAD, and its r²SCAN+rVV10 relaxations in our DFT code, 6 runs (96 atoms): 128 to 264 s each on 8 vCPUs (AMD EPYC, Intel Xeon).", "one route's r²SCAN+rVV10 relaxations and elastic bands in our DFT code, with starts and steps from PET-MAD (96 atoms): 652 s on 8 vCPUs (Intel Xeon 6975P-C).", "r²SCAN+rVV10 single points in our DFT code, with a search for lower electronic states and Bader charges (96 atoms): 575 s on 8 vCPUs (AMD EPYC 9755).", "the phases, bands and saddle relaxed again in r²SCAN, in our DFT code, with steps from PET-MAD (96 atoms): 353 s on 8 vCPUs (AMD EPYC 9755).", "r²SCAN single points in our DFT code, with a search for lower electronic states (96 atoms): 278 s on 8 vCPUs (AMD EPYC 9755).", "the phases, bands and saddle relaxed again in PBEsol, in our DFT code, with steps from PET-MAD (96 atoms): 386 s on 8 vCPUs (AMD EPYC 9755).", "PBEsol single points in our DFT code, with a search for lower electronic states (96 atoms): 57 s on 8 vCPUs (AMD EPYC 9755).", "the phases, bands and saddle relaxed again in LDA, in our DFT code, with steps from PET-MAD (96 atoms): 277 s on 8 vCPUs (AMD EPYC 9755).", "LDA single points in our DFT code, with a search for lower electronic states (96 atoms): 57 s on 8 vCPUs (AMD EPYC 9755).", "HSE06 single points in our DFT code, with a search for lower electronic states (96 atoms): 38 s on one H100."]}